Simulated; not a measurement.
{"formula": "LaCo4B", "space_group": "P6/mmm", "property": "relaxed structure and formation energy", "method": {"name": "r²SCAN", "program": "dft", "known_error": "On magnetic metals in our tests, it missed measured formation enthalpies by 0.08 eV per atom and volumes by 2% on average. Its competing phases and elements may have used one too. Put on one zero, their energies agreed within 0.13 meV per atom in nine of ten, but about one magnetic run in fifty ended in another state."}, "notes": ["A learned potential took the relaxation's first steps, and DFT finished it. No distortion of lower symmetry was looked for, except any that an order of spins or orbitals brings, so the crystal may be unstable against one.", "The hull is built from a list of measured and predicted phases of these elements, in the same method. Most of those were relaxed by a learned potential and then loosely by DFT, which in a few left the potential's cell as it was.", "In our tests the cohesive energies of 22 transition metals missed by 0.4 eV per atom on average, and a compound carries its elements' errors in proportion.", "The states at the Fermi level are averaged over about 0.1 eV.", "A label such as La1 counts that element's sites, in the structure's order.", "The formation energy is relative to double hcp La, ferromagnetic fcc Co (lower in r²SCAN than its usual form) and α-rhombohedral B.", "Our list of phases has no other structure of this formula, so none was compared.", "r²SCAN puts the magnetic metals Cr, Fe and Co too low in energy beside many of their compounds, so one that has been made can seem unstable, most of all where that element is among its competing phases. In our tests, the formation energies of CoSb, Co₂P, Zr₂Co, HfCo₂, FeGe, FeSi and Cr₃Si lay about 0.1 to 0.2 eV per atom above measured ones, but those of Pt's alloys with Cr or Fe (CrPt₃, FePt, FePt₃ and Fe₃Pt) lay about as far below.", "r²SCAN can give a metal moments that are too large, or that the real one lacks, and can choose the wrong order."], "caution": "Some of these results are doubtful; see the notes after them.", "values": {"formation_energy_eV_per_atom": -0.098, "energy_above_hull_meV_per_atom": 96, "cohesive_energy_eV_per_atom": 4.94, "band_gap_eV": 0.0, "states_at_fermi_level_per_eV_per_atom": 0.56, "unenhanced_sommerfeld_coefficient_mJ_per_K2_per_mol_of_atoms": 1.33, "density_g_per_cm3": 8.2, "volume_Å3_per_atom": 13.0, "magnetic_order": "ferromagnetic", "kind_of_order_is_decided_in_this_method": true, "net_moment_μB_per_formula_unit": 4.26, "dimensions_of_bonding": 3, "is_polar": false, "nearest_neighbours_Å": {"Co–B": 2.06, "Co–Co": 2.46, "La–Co": 2.95}, "neighbours": {"La1": "18 Co (6 at 2.98 and 12 at 3.24 Å) and 2 La at 3.38 Å", "La2": "12 Co at 2.95 Å, 6 B at 2.98 Å and 2 La at 3.38 Å", "Co1": "9 Co (6 at 2.46 and 3 at 2.98 Å) and 3 La at 2.98 Å", "Co2": "2 B at 2.06 Å (92° apart), 7 Co (2 at 2.46, 4 at 2.58 and 1 at 2.86 Å) and 4 La (2 at 2.95 and 2 at 3.24 Å)", "B": "6 Co at 2.06 Å and 3 La at 2.98 Å [BCo₆La₃ tricapped trigonal prism]"}, "lowest_mixture_of_other_formulas": [{"formula": "LaCo13", "space_group": "Fm-3c", "share_of_atoms": 0.486, "formation_energy_eV_per_atom": -0.012, "structure_is_from": "the Materials Project"}, {"formula": "LaCo2B2", "space_group": "I4/mmm", "share_of_atoms": 0.417, "formation_energy_eV_per_atom": -0.437, "structure_is_from": "the Materials Project"}, {"formula": "LaCo", "space_group": "P6_3/mmc", "share_of_atoms": 0.097, "formation_energy_eV_per_atom": -0.07, "structure_is_from": "our own calculations"}], "energy_above_that_mixture_meV_per_atom": 96}, "measured": ["Measured: saturation moment per atom 0.533 μB (CeCo4B type)."], "structure": {"cell": {"a": 5.16, "c": 6.766}, "sites": [["La", "1a", 0, 0, 0], ["La", "1b", 0, 0, 0.5], ["Co", "2c", "1/3", "2/3", 0], ["Co", "6i", 0.5, 0, 0.2888], ["B", "2d", "1/3", "2/3", 0.5]], "relaxed_in": "r²SCAN", "before_relaxation": {"source": "a calculated one from the Materials Project", "space_group": "P6/mmm", "cell": {"a": 5.123, "c": 6.834}, "sites": [["La", "1a", 0, 0, 0], ["La", "1b", 0, 0, 0.5], ["Co", "2c", "1/3", "2/3", 0], ["Co", "6i", 0.5, 0, 0.2896], ["B", "2d", "1/3", "2/3", 0.5]]}}, "notes_on_the_results": {"notes": ["The relaxed crystal is itself among the listed phases, one from the Materials Project, and the Materials Project or the COD lists a sample in its space group.", "A distortion to a lower symmetry strains the crystal by up to 1.4% and shifts atoms by up to 0.03 Å, which is averaged out in the structure that is given."]}, "run_times": {"relaxation_and_ground_state": ["r²SCAN single point, 9 runs (spin-polarised): from 32 s (12 atoms, 100 k-points) to 6.8 min (12 atoms, 384 k-points, light settings) on 4 vCPUs, summing to 25 min.", "r²SCAN single point, 2 runs (spin-polarised, light settings): 2.1 min (24 atoms, 192 k-points) and 2.9 min (12 atoms, 384 k-points) on 16 vCPUs.", "r²SCAN single point (12 atoms, 384 k-points, spin-polarised, light settings): 78 s on one H100 GPU.", "r²SCAN relaxation, 2 runs (12 atoms, spin-polarised): 44 s (240 k-points, 7 steps) and 70 s (384 k-points, 6 steps) on 4 vCPUs.", "r²SCAN relaxation (12 atoms, 294 k-points, spin-polarised, 10 steps): 8 s on one H100 GPU.", "r²SCAN relaxation, 2 runs (12 atoms, spin-polarised): 41 s (294 k-points, 7 steps) and 58 s (800 k-points, 5 steps) on 16 vCPUs.", "r²SCAN single point, 6 runs (light settings): from 7 s (12 atoms, 384 k-points) to 1.8 min (24 atoms, 192 k-points, spin-polarised) on 4 vCPUs, summing to 6.4 min.", "r²SCAN single point, with its SCF unconverged, 3 runs (spin-polarised, light settings): from 2.5 min (24 atoms, 192 k-points) to 14 min (12 atoms, 384 k-points) on 4 vCPUs, summing to 28 min.", "r²SCAN relaxation (24 atoms, 147 k-points, spin-polarised, 7 steps): 1.7 min on 16 vCPUs (AMD EPYC).", "r²SCAN single point with band energies (12 atoms, 800 k-points, bands at 247 k-points, spin-polarised): 99 s on 4 vCPUs (AMD EPYC 9R45).", "Together these used 6.4 vCPU-hours and 86 s of an H100."]}}